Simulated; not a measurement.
{"formula": "LiLa2Ir4Ge3", "space_group": "P-4m2", "property": "Bader charges", "method": {"name": "r²SCAN, with Bader's analysis of the density", "program": "our DFT code", "known_error": "In our tests on over 100 crystals, our DFT code's and VASP's mean charges of an element differed by 0.01 e in the median, and by about 0.3 e at most, in perchlorates, where our DFT code's match a calculation with all the electrons."}, "notes": ["Sites are numbered by element in the order of the structure's list, and are given only where an element's atoms differ by 0.05 e or more.", "A Bader charge is not an oxidation state: in a salt it's usually smaller, and in an alloy it also counts how the atoms share the space.", "Our own script averages the atoms' charges, and gives any maximum of the density on a bond between two like atoms of a non-metal or metalloid to those atoms.", "Electrons between the atoms, as in an electride, count as an atom's unless the density has a maximum there.", "The values leave out spin–orbit coupling."], "values": {"mean_charges_e": {"Li": 0.84, "La": 1.62, "Ir": -1.16, "Ge": 0.18}, "charges_of_unlike_sites_e": {"Ir1": -0.84, "Ir2": -0.86, "Ir3": -1.47, "Ge1": -0.02, "Ge2": 0.28}, "mean_basin_volumes_Å3": {"Li": 3.1, "La": 20.3, "Ir": 23.6, "Ge": 15.3}}, "structure": {"cell": {"a": 4.175, "c": 10.564}, "sites": [["Li", "1a", 0, 0, 0], ["La", "2g", 0, 0.5, 0.2436], ["Ir", "1c", 0.5, 0.5, 0.5], ["Ir", "1d", 0, 0, 0.5], ["Ir", "2g", 0, 0.5, 0.8614], ["Ge", "1b", 0.5, 0.5, 0], ["Ge", "2g", 0, 0.5, 0.626]], "relaxed_in": "r²SCAN", "starting_structure": "a calculated one from the Alexandria database"}, "ground_state": {"method": "r²SCAN", "program": "our DFT code", "energy_above_hull_meV_per_atom": 0, "magnetic_order": "none"}, "run_times": {"this_property": ["Our DFT code, r²SCAN single point with Bader charges (10 atoms, 486 k-points): 20 s on 4 vCPUs (AMD EPYC)."]}}